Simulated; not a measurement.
{"formula": "ScMn3B2", "space_group": "P6/mmm", "property": "magnetic ground state among collinear orders", "method": {"name": "r²SCAN", "program": "dft", "known_error": "On metals of V to Ni other than oxides and halides in our tests, it told rightly whether a magnet has a net moment or is an antiferromagnet in 82 of 96, made strong magnets' net moments 14% too large on average, and gave moments to 13 of 22 that have no magnetic order. Its competing phases and elements may have used any of our builds. Put on one zero, their energies agreed within 0.13 meV per atom in nine of ten, but about one magnetic run in fifty ended in another state."}, "notes": ["The moments are spins alone, and a site's is that within a sphere whose radius is about 0.4 of its atom's shortest bond.", "Moments that are too large can reverse the polarisation's sign, as they do in iron.", "In our tests r²SCAN made most magnetic metals' net moments too large, a few by over half. A weak moment can be several times too large, and even a large one may not be real."], "caution": "Some of these results are doubtful; see the notes after them.", "structure": {"cell": {"a": 5.129, "c": 3.004}, "sites": [["Sc", "1a", 0, 0, 0], ["Mn", "3g", 0.5, 0, 0.5], ["B", "2c", "1/3", "2/3", 0]], "relaxed_in": "r²SCAN", "starting_structure": "a calculated one from the Alexandria database"}, "values": {"magnetic_order": "ferromagnetic", "kind_of_order_is_decided_in_this_method": true, "net_moment_μB_per_formula_unit": 6.15, "magnetisation_T": 1.05, "site_moments_μB": {"Sc": -0.28, "Mn": 2.16, "B": -0.2}, "spin_polarisation_at_fermi_level_percent": -3, "list_of_orders": [{"order": "parallel spins", "energy_meV_per_magnetic_atom": 0}, {"order": "spins opposed in none of the Mn–Mn pairs at 2.56 Å and half at 3.02 Å", "energy_meV_per_magnetic_atom": 46}, {"order": "spins opposed in 1/3 of the Mn–Mn pairs at 2.56 Å and none at 3.02 Å", "energy_meV_per_magnetic_atom": 71}, {"order": "spins opposed in none of the Mn–Mn pairs at 2.56 Å and all at 3.02 Å", "energy_meV_per_magnetic_atom": 86}]}, "ground_state": {"method": "r²SCAN", "program": "dft", "energy_above_hull_meV_per_atom": 92}, "notes_on_the_results": {"notes": ["By their coarse meshes of k-points, the list's energies can be several meV off.", "The polarisation is averaged over about 0.1 eV, and is negative since it favours the minority spin.", "The opposed moments on Sc are too small to count in the order's name, and over 0.5 μB they would make it ferrimagnetic.", "This is the lowest state found from 15 collinear starts. The list's distances and energies, per Mn, are from rougher runs with fewer k-points, on the structure relaxed from parallel spins. With the two compared states relaxed and with the full k-points, the best other state of short period (spins opposed in 1/3 of the pairs at 2.56 Å and none at 3.02 Å) lies 58 meV per Mn higher. An order that turns over less often, as with two layers up and two down, or unevenly, as with one spin in four, lies closer to parallel spins, at +28 meV per Mn with the full k-points, but isn't counted as the best other state. The list leaves out further states, from +103 up."]}}